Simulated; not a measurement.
{"formula": "Ni2MnSn", "space_group": "Fm-3m", "property": "plasma frequency and Fermi velocity", "method": {"name": "r²SCAN", "program": "The DFT code and BoltzTraP2 26.3.1", "known_error": "In our tests on 28 metals, its plasma frequencies missed the measured ones by 13% in the median and were mostly too high, most of all in the magnets Fe and FeSn, at 1.7 and 2.6 times the measured."}, "notes": ["BoltzTraP2 interpolated the bands from 145 irreducible k-points. The sums over the Fermi surface are at 300 K, without spin–orbit coupling. The plasma frequency is Drude's, unscreened. All electrons are taken to have one mean free path λ, which isn't calculated. Correlations that make electrons heavier are left out.", "These are the figures of the magnetic order that is given, and can change much with that order.", "The remaining notes are on the crystal's structure and ground state.", "r²SCAN can give a metal moments that are too large, or that the real one lacks, and can choose the wrong order."], "structure": {"cell": {"a": 6.019}, "sites": [["Ni", "8c", 0.25, 0.25, 0.25], ["Mn", "4a", 0, 0, 0], ["Sn", "4b", 0.5, 0.5, 0.5]], "relaxed_in": "r²SCAN", "starting_structure": "a measured one from the Crystallography Open Database"}, "values": {"plasma_frequency_eV": 6.25, "rms_fermi_velocity_1e5_m_per_s": 6.4, "resistivity_times_mean_free_path_1e-16_ohm_m2": 8.72, "spin_polarisation_of_current_percent": 52}, "ground_state": {"method": "r²SCAN", "program": "dft", "energy_above_hull_meV_per_atom": 10, "magnetic_order": "ferromagnetic"}, "notes_on_the_results": {"notes": ["The mean plasma frequency is 5.44 eV for the majority spin and 3.07 eV for the minority spin, which add in squares. In these sums the two spins have 0.19 and 0.30 states per eV and atom, with root-mean-square velocities of 8.90 and 4.04 × 10⁵ m/s. With one relaxation time, the current's spin polarisation is 52%, in favour of the majority spin."]}, "run_times": {"this_property": ["r²SCAN single point with band energies, 3 runs (4 atoms, 16×16×16 k-mesh, spin-polarised): from 26 s (bands at 56 k-points) to 35 s (bands at 320 k-points) on 4 vCPUs (Intel Xeon), summing to 90 s.", "BoltzTraP2, band interpolation and Boltzmann transport, 2 runs (4 atoms, 7 bands): 21 s (145 irreducible k-points) and 22 s (56 irreducible k-points) on 4 vCPUs (AMD EPYC).", "Together these used 8.9 vCPU-minutes."]}}